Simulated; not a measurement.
{"formula": "C23H40N2O5", "space_group": "P1", "property": "refractive index and optical absorption", "method": {"name": "r²SCAN+rVV10 by independent particles, moved to HSE06's gap, without excitons, local fields, phonons or spin–orbit coupling", "program": "dft", "known_error": "In our tests on three crystals of molecules or rare-gas atoms the refractive index was 6 to 9% too high, partly because their relaxed cells are denser than the measured ones."}, "notes": ["Local fields, which are strong in a molecule or a molecular ion, would lower the index most along its bonds, and can halve the birefringence, though they hardly changed a carbonate's.", "The onsets rest on HSE06's gap, which is too narrow in such crystals, and leave out excitons, which lower a real edge and so take back much of that error, or reverse it. In our two tests, that gap lay 0.3 and 0.4 eV above the measured edge of absorption.", "Coordinates of k are in the reciprocal axes of the conventional cell.", "The remaining notes are on the crystal's structure and ground state.", "In a crystal of molecules, the gap in r²SCAN+rVV10 was typically 35 to 45% narrower than by G₀W₀ in our tests."], "caution": "The crystal's structure or ground state is in some doubt; see the notes after the results.", "structure": {"cell": {"a": 4.979, "b": 9.464, "c": 13.382, "alpha": 73.79, "beta": 86.24, "gamma": 80.28}, "sites": [["C", "1a", 0, 0, 0], ["C", "1a", -0.0032, 0.2609, 0.5389], ["C", "1a", 0.0059, 0.4509, 0.3665], ["C", "1a", 0.0347, 0.9952, 0.8054], ["C", "1a", 0.0322, 0.458, 0.1716], ["C", "1a", 0.1278, 0.3548, 0.4671], ["C", "1a", 0.1273, 0.1651, 0.6358], ["C", "1a", 0.1839, 0.4249, 0.2733], ["C", "1a", 0.2356, 0.4346, 0.0852], ["C", "1a", 0.2975, 0.9294, 0.0188], ["C", "1a", 0.2089, 0.5168, 0.6812], ["C", "1a", 0.3662, 0.8653, 0.5001], ["C", "1a", 0.3551, 0.9803, 0.3042], ["C", "1a", 0.3727, 0.5152, 0.7723], ["C", "1a", 0.5254, 0.9298, 0.4017], ["C", "1a", 0.6566, 0.0565, 0.4156], ["C", "1a", 0.6617, 0.6658, 0.8131], ["C", "1a", 0.7319, 0.6855, 0.3814], ["C", "1a", 0.7581, 0.8108, 0.7759], ["C", "1a", 0.8689, 0.6147, 0.1398], ["C", "1a", 0.9109, 0.1051, 0.0683], ["C", "1a", 0.9255, 0.8514, 0.833], ["C", "1a", 0.9492, 0.0847, 0.886], ["H", "1a", 0.0364, 0.1935, 0.0517], ["H", "1a", 0.002, 0.6972, 0.1358], ["H", "1a", 0.0584, 0.1807, 0.8648], ["H", "1a", 0.1481, 0.648, 0.3711], ["H", "1a", 0.1298, 0.448, 0.0134], ["H", "1a", 0.0549, 0.6165, 0.6611], ["H", "1a", 0.2578, 0.97, 0.8033], ["H", "1a", 0.1976, 0.0731, 0.3102], ["H", "1a", 0.2396, 0.9566, 0.5242], ["H", "1a", 0.2356, 0.79, 0.4891], ["H", "1a", 0.1062, 0.4192, 0.701], ["H", "1a", 0.2836, 0.3087, 0.2928], ["H", "1a", 0.2547, 0.8915, 0.2946], ["H", "1a", 0.3355, 0.3655, 0.4808], ["H", "1a", 0.333, 0.8759, 0.1014], ["H", "1a", 0.3475, 0.4926, 0.2622], ["H", "1a", 0.3584, 0.3237, 0.1067], ["H", "1a", 0.3649, 0.845, 0.977], ["H", "1a", 0.2468, 0.5127, 0.8425], ["H", "1a", 0.3762, 0.5159, 0.0689], ["H", "1a", 0.4285, 0.0152, 0.9934], ["H", "1a", 0.3389, 0.5138, 0.6127], ["H", "1a", 0.5055, 0.8055, 0.5631], ["H", "1a", 0.4822, 1.0187, 0.2355], ["H", "1a", 0.4994, 0.1409, 0.4341], ["H", "1a", 0.5383, 0.4206, 0.7902], ["H", "1a", 0.6991, 0.1585, 0.0547], ["H", "1a", 0.6844, 0.882, 0.7012], ["H", "1a", 0.7317, 0.1294, 0.8757], ["H", "1a", 0.7665, 0.1074, 0.345], ["H", "1a", 0.7024, 0.6317, 0.1947], ["H", "1a", 0.7985, 0.0154, 0.4798], ["H", "1a", 0.7521, 0.1117, 0.6864], ["H", "1a", 0.7819, 0.6356, 0.0633], ["H", "1a", 0.7864, 0.2518, 0.5285], ["H", "1a", 0.8012, 0.4267, 0.3607], ["H", "1a", 0.8738, 0.9115, 0.0216], ["H", "1a", 0.889, 0.3778, 0.1828], ["H", "1a", 0.9305, 0.045, 0.1508], ["H", "1a", 0.9885, 0.7736, 0.9073], ["O", "1a", 0.3723, 0.1547, 0.6534], ["O", "1a", 0.5134, 0.6398, 0.3865], ["O", "1a", 0.4898, 0.6513, 0.7446], ["O", "1a", 0.7632, 0.8215, 0.3867], ["O", "1a", 0.7247, 0.5709, 0.8937], ["N", "1a", 0.9544, 0.088, 0.7029], ["N", "1a", 0.9749, 0.6062, 0.3676]], "relaxed_in": "r²SCAN+rVV10", "starting_structure": "a measured one from the Crystallography Open Database"}, "values": {"refractive_index_at_long_wavelengths": 1.59, "electronic_permittivity": 2.52, "refractive_index_at_589_nm": 1.61, "refractive_index_at_589_nm_by_polarisation": {"at 47° from b": 1.55, "at 40° from c": 1.61, "at 43° from b": 1.65}, "birefringence_at_long_wavelengths": 0.089, "birefringence_at_589_nm": 0.1, "abbe_number": 43, "onset_of_direct_absorption_at_1_per_μm_eV": 5.1, "onset_above_band_gap_eV": 0.16, "onset_of_direct_absorption_at_10_per_μm_eV": 5.26, "direct_absorption_at_589_nm_per_μm": 0, "efficiency_of_an_ideal_solar_cell_0.5_μm_thick_by_direct_absorption_percent": 0.0}, "ground_state": {"method": "r²SCAN+rVV10", "program": "dft", "energy_above_hull_meV_per_atom": 114, "magnetic_order": "none"}, "notes_on_the_results": {"notes": ["Every transition is moved up by 1.12 eV, which makes the least direct gap 4.95 eV, as in HSE06. That is also its band gap, to within 0.02 eV.", "The transition across r²SCAN+rVV10's least direct gap, at the zone-boundary point k = (0, 0.5, 0), is weak: its Kane energy 2|p|²/m is 0.02 eV, as a mean over polarisations. The first transition at that point whose mean Kane energy is 1 eV or more lies 1.11 eV higher.", "Some polarisation reaches 1 per μm at 5.04 eV, and at 5.50 eV all of them do, a spread of 0.46 eV. The first polarisation lies at 24° from b and the last at 50° from a, 71° apart.", "Up to 12 eV, the mean ε₂, smoothed by 0.1 eV, has peaks of 1.6 at 5.6 eV, 1.7 at 6.0 eV and 0.62 at 7.8 eV.", "The remaining notes are on the crystal's structure and ground state.", "The crystal's relaxation moved far from the starting structure.", "Its volume ends 5% smaller than in the measured structure from which it began. The calculation leaves out thermal and zero-point expansion."]}, "run_times": {"this_property": ["HSE06 single point with band energies (70 atoms, 12 k-points, bands at 5 k-points): 1.9 min on 32 vCPUs (Intel Xeon).", "r²SCAN+rVV10 single point with independent-particle optics (70 atoms, 30 k-points, 241 bands, k·p interpolation between the k-points): 46 s on 16 vCPUs (AMD EPYC).", "r²SCAN+rVV10 single point with independent-particle optics (70 atoms, 30 k-points, 1 k-point for the optics, 101 empty bands): 40 s on 16 vCPUs (AMD EPYC).", "Together these used 84 vCPU-minutes."]}}